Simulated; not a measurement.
{"formula": "La5Re2O12", "space_group": "C2/m", "property": "band gap", "method": {"name": "HSE06, without phonons or spin–orbit coupling", "program": "dft", "known_error": "In our one test on a magnet of a 4d or 5d metal HSE06's gap was about 2 eV wider than the measured one, and in 44 magnetic insulators of 3d metals it missed by 0.7 eV on average."}, "notes": ["Whether the gap is direct is judged in the zone of the magnetic cell, which is twice as large as the crystal's primitive cell and folds its bands.", "HSE06 with spin–orbit coupling isn't set up here for magnets.", "Spin–orbit coupling, which is left out, may change this gap.", "An atomic sphere holds only a third to three quarters of a 4d or 5d ion's spin.", "The remaining notes are on the crystal's structure and ground state.", "The magnetic orders were compared without spin–orbit coupling, which is strong on Re, and can change which is lowest.", "r²SCAN can choose the wrong magnetic order, or give one to a crystal that really has none."], "caution": "Some of these results are doubtful; see the notes after them.", "values": {"band_gap_eV": 1.13, "gap_type": "indirect", "least_direct_gap_eV": 1.24, "band_gap_with_spin_orbit_eV": null, "sizes_of_the_largest_moments_within_atomic_spheres_μB": {"Re": 0.82, "O": 0.11}}, "structure": {"cell": {"a": 13.101, "b": 5.787, "c": 7.988, "beta": 107.86}, "sites": [["La", "2a", 0, 0, 0], ["La", "4i", 0.3098, 0, 0.146], ["La", "4i", 0.3142, 0, 0.6686], ["Re", "4h", 0, 0.2143, 0.5], ["O", "4i", 0.0013, 0, 0.695], ["O", "4i", 0.4991, 0, 0.3392], ["O", "8j", 0.1564, 0.2508, 0.0787], ["O", "8j", 0.1562, 0.2455, 0.5762]], "relaxed_in": "r²SCAN", "starting_structure": "a calculated one from the Alexandria database"}, "ground_state": {"method": "r²SCAN", "program": "dft", "energy_above_hull_meV_per_atom": 41, "band_gap_eV": 0.28, "band_gap_with_spin_orbit_eV": 0.27, "magnetic_order": "antiferromagnetic"}, "notes_on_the_results": {"notes": ["HSE06's state is the lower of two that were found with the d or f orbitals filled differently, by 4 meV per atom.", "HSE06 can hold up moments and open a false gap in a compound of a 4d or 5d metal that is really a metal, as many ruthenates and molybdates are."]}, "run_times": {"this_property": ["HSE06 single point with band energies, 3 runs (38 atoms, 18 k-points, spin-polarised): from 1.7 min to 3.9 min (both of those: bands at 8 k-points) on 32 vCPUs (Intel Xeon), summing to 8.6 min.", "PBEsol+U single point, 6 runs (38 atoms, 6 k-points, spin-polarised): 21 to 28 s each on 4 vCPUs (Intel Xeon), summing to 2.4 min.", "PBEsol+U search for the lowest filling of the orbitals (38 atoms, 6 k-points, spin-polarised, light settings): 10 min on 4 vCPUs (Intel Xeon).", "Together these used 5.4 vCPU-hours."]}}